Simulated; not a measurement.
{"formula": "ZrPdP", "space_group": "Pnma", "property": "orbital make-up of the electronic states", "method": {"name": "r²SCAN, with Löwdin's projections of the states", "program": "our DFT code", "known_error": "In our tests on 61 crystals, our DFT code and VASP agreed within 0.05 eV on a centre and 1 point on a share nine times in ten, but another choice of orbitals often changes a share by 10 to 60% of itself, and typically moves a centre by 0.1 eV, or by 0.3 for an early metal's d and 0.7 for a metal's p."}, "notes": ["Our DFT code projects the states on free atoms' orbitals, made orthogonal by Löwdin's method, and our own script averages over energy, so counts and shares are approximate.", "A shell's centre is the mean energy of the middle 80% of its filled states, over all its element's atoms, and its marks are the means around their 10% and 90% points. Its count includes its share of the bonds, so a formally empty shell has one too.", "Energies are from the Fermi level, and states are counted down to −12 eV, or −17 for Zr 4d and P 3p. A shell may have gaps between its marks, so its centre is a mean and needn't be a level. Weight in a distant band can pull a mark far out, and the centre too.", "Densities of states are of both spins, and are converged to about 5%, except beside narrow peaks and in dips. Those at the Fermi level are averaged over about 0.1 eV, so beside a steep edge they take in its tail.", "The rest of the states lies in shells that aren't named, such as most elements' outer s, or in no orbital, as between the atoms. Most metals' empty p shells aren't projected on, so their neighbours' counts and shares take in part of that weight."], "values": {"filled_shells": {"Zr 4d": {"electrons_per_atom": 3.2, "centre_eV": -3.04, "lower_mark_eV": -7.8, "upper_mark_eV": -0.3}, "Pd 4d": {"electrons_per_atom": 9.1, "centre_eV": -4.31, "lower_mark_eV": -6.3, "upper_mark_eV": -2.2}, "P 3p": {"electrons_per_atom": 3.8, "centre_eV": -4.94, "lower_mark_eV": -7.0, "upper_mark_eV": -1.9}}, "states_at_the_fermi_level_per_eV_per_atom": 0.45, "mean_states_per_eV_per_atom_in_ranges_from_the_fermi_level": {"−1.5 to 0 eV": 0.33, "−0.3 to 0 eV": 0.5, "0 to 0.3 eV": 0.49, "0 to 1.5 eV": 0.55}, "shares_at_the_fermi_level_percent": {"Zr 4d": 63, "Pd 4d": 19, "P 3p": 10, "the rest": 8}, "states_at_the_fermi_level_per_eV_per_atom_of_its_element": {"Zr 4d": 0.85, "Pd 4d": 0.25, "P 3p": 0.14}}, "structure": {"cell": {"a": 6.59, "b": 3.823, "c": 7.581}, "sites": [["Zr", "4c", 0.032, 0.25, 0.1782], ["Pd", "4c", 0.1526, 0.25, 0.5594], ["P", "4c", 0.26, 0.25, 0.8725]], "relaxed_in": "r²SCAN", "starting_structure": "a calculated one from the Alexandria database"}, "ground_state": {"method": "r²SCAN", "program": "our DFT code", "energy_above_hull_meV_per_atom": 27, "magnetic_order": "none"}, "notes_on_the_results": {"notes": ["Within 1.5 eV of the Fermi level the density of states, per eV and atom and averaged over about 0.1 eV, is highest (0.81) at +1.35 eV. Within 1.5 eV of the Fermi level it is lowest (0.036) at −0.85 eV."]}, "run_times": {"this_property": ["Our DFT code, r²SCAN single point with density of states (12 atoms, 270 k-points, 1,530-point k-mesh for the density of states): 27 s on 16 vCPUs (AMD EPYC)."]}}